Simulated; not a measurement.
{"formula": "NaTlFe2I8", "space_group": "C2/m", "property": "orbital make-up of the electronic states", "method": {"name": "r²SCAN+U+rVV10 (U = 2.5 eV on Fe), with Löwdin's projections of the states", "program": "our DFT code", "known_error": "In our tests on eleven compounds of Cr to Ni, VASP's U, which acts on other orbitals than our DFT code's, gave the d states 1 to 9 points more of the valence edge, in one made the lowest empty state another band's, and moved the d states' centre up by up to 0.4 eV and the anion's p down by up to 0.6 in the five where those were compared, while another choice of orbitals often changes a share by 10 to 60% of itself."}, "notes": ["Our DFT code projects the states on free atoms' orbitals, made orthogonal by Löwdin's method, and our own script averages over energy, so counts and shares are approximate.", "A shell's centre is the mean energy of the middle 80% of its filled states, over all its element's atoms, and its marks are the means around their 10% and 90% points. Its count includes its share of the bonds, so a formally empty shell has one too.", "Energies are from the valence-band top, and states are counted down to −12 eV, or −17 for Tl 6s, Tl 6p and I 5p. A shell may have gaps between its marks, so its centre is a mean and needn't be a level. Weight in a distant band can pull a mark far out, and the centre too.", "The U lowers the filled states of the shell that it acts on and raises the empty ones, so these figures depend on its size.", "The shares of the highest filled and the lowest empty state are means over any states that are degenerate with them. Those within 0.3 eV can differ, since a flatter band nearby can outweigh that state.", "The rest of the states lies in shells that aren't named, such as most elements' outer s, or in no orbital, as between the atoms. Most metals' empty p shells aren't projected on, so their neighbours' counts and shares take in part of that weight.", "These states are calculated without spin–orbit coupling, which would split I 5p and Tl 6p.", "The remaining notes are on the crystal's structure and ground state.", "In our tests on five chlorides and bromides, the gap in r²SCAN with a U was up to 1.5 eV too narrow.", "With spin–orbit coupling a gap in r²SCAN+U+rVV10 is usually too narrow, so it needn't be nearer the real one than the gap without.", "r²SCAN+U+rVV10 can choose the wrong magnetic order, or give one to a crystal that really has none."], "caution": "The crystal's structure or ground state is in some doubt; see the notes after the results.", "values": {"filled_shells": {"Tl 6s": {"electrons_per_atom": 2.0, "centre_eV": -3.96, "lower_mark_eV": -4.8, "upper_mark_eV": -0.4}, "Tl 6p": {"electrons_per_atom": 0.9, "centre_eV": null, "lower_mark_eV": null, "upper_mark_eV": -0.9}, "Fe 3d": {"electrons_per_atom": 6.1, "centre_eV": -5.59, "lower_mark_eV": -6.3, "upper_mark_eV": -1.5}, "I 5p": {"electrons_per_atom": 5.4, "centre_eV": -1.48, "lower_mark_eV": -3.1, "upper_mark_eV": -0.4}}, "shares_within_0.3_eV_of_the_valence_band_top_percent": {"I 5p": 88, "Tl 6s": 7, "Fe 3d": 4, "the rest": 1}, "shares_within_0.3_eV_of_the_conduction_band_bottom_percent": {"Fe 3d": 67, "I 5p": 28, "Tl 6p": 1, "the rest": 4}, "shares_of_the_highest_filled_state_percent": {"I 5p": 83, "Tl 6s": 11, "Fe 3d": 4, "the rest": 1}, "shares_of_the_lowest_empty_state_percent": {"Fe 3d": 70, "I 5p": 25, "Tl 6p": 1, "the rest": 4}}, "structure": {"cell": {"a": 11.914, "b": 8.468, "c": 9.938, "beta": 94.17}, "sites": [["Na", "2a", 0, 0, 0], ["Tl", "2c", 0, 0, 0.5], ["Fe", "4i", 0.3851, 0, 0.2314], ["I", "4i", 0.2625, 0, 0.0117], ["I", "4i", 0.287, 0, 0.4502], ["I", "8j", 0.017, 0.2573, 0.2326]], "relaxed_in": "r²SCAN+U+rVV10 (U = 2.5 eV on Fe)", "starting_structure": "a calculated one from the Alexandria database"}, "ground_state": {"method": "r²SCAN+U+rVV10", "program": "our DFT code", "energy_above_hull_meV_per_atom": 89, "magnetic_order": "antiferromagnetic"}, "notes_on_the_results": {"notes": ["Part of Tl 6p lies far down, among the s bands, which pull its lower mark down to −11.9 eV, and can pull its centre too, which comes out at −3.66 eV, so neither is given as a value.", "The remaining notes are on the crystal's structure and ground state.", "In its magnetic order, a distortion shifts atoms by up to 0.01 Å, which is averaged out in the structure that is given.", "The ground state's band edges weren't searched for again with spin–orbit coupling, so its gap with that may be too wide."]}, "run_times": {"this_property": ["Our DFT code, r²SCAN+U+rVV10 single point with density of states (24 atoms, 36 k-points, 200-point k-mesh for the density of states, spin-polarised): 8.0 min on 16 vCPUs (Intel Xeon)."]}}